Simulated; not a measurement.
{"formula": "Ba3Cd2Sb4", "space_group": "C2/m", "property": "Seebeck coefficient against doping and temperature", "of": {"carriers": "electrons"}, "method": {"name": "Boltzmann equation at a constant relaxation time, on HSE06's bands with spin–orbit coupling, as our own script fitted them to its levels and r²SCAN's", "program": "The DFT code and BoltzTraP2 26.3.1", "known_error": "In our tests on five undoped semimetals at 300 K, it had the wrong sign in two, and missed the measured coefficients by 8 to 79 μV/K, while it gave another, Fe₂VAl, a false gap of about 1 eV. In later tests with the DFT code on ScAs and WSi₂, whose bands overlap by over 1 eV, it had the right signs, and missed their small coefficients by up to 7 μV/K. Our only test on a doped crystal whose bands overlap by over 0.1 eV in r²SCAN was Cu₃SbSe₄, which is really a semiconductor, and there it missed measured coefficients by up to 370 μV/K. Our checks add no k-points between the lines that a note describes, so a value can occasionally be off by several times what they show, above all where many bands cross near an edge, as in a supercell."}, "notes": ["Each mass is that of one parabolic band with as many electrons and the same conductivity or Seebeck coefficient. Those are of the electrons alone, and count the undoped crystal's own among them.", "While one sign of carrier conducts, the coefficient depends on how the relaxation time changes with energy, and not on its length. The second set of values has scattering in proportion to the density of states, which in doped crystals missed measurements by more, nearly always falling short, and sometimes had the wrong sign. Among undoped semimetals it had the measured sign in CoSi, NbP, NbAs, TaAs and ScAs, but on r²SCAN's bands not in Fe₂VAl.", "Doping only moves the Fermi level in the static crystal's bands, which is crude at 10²¹ per cm³. Phonon drag and polarons are left out, and whether the crystal can be so doped or so heated isn't calculated."], "caution": "Some of these results are doubtful; see the notes after them.", "values": {"net_doping_per_cm3": [1e+18, 1e+19, 1e+20, 1e+21], "seebeck_coefficient_microvolt_per_K": {"300 K": [-23, -29, -49, -8], "600 K": [-15, -19, -47, -17], "900 K": [-15, -18, -42, -28]}, "seebeck_coefficient_with_scattering_by_density_of_states_microvolt_per_K": {"300 K": [-35, -40, -57, 0], "600 K": [-44, -47, -65, -2], "900 K": [-59, -60, -72, -6]}, "seebeck_coefficient_by_axis_microvolt_per_K": {"best conducting": {"300 K": [-44, -49, -66, -8], "600 K": [-66, -68, -83, -17], "900 K": [-78, -80, -90, -26]}, "second": {"300 K": [-7, -13, -31, -8], "600 K": [39, 35, 3, -18], "900 K": [56, 54, 27, -32]}, "third": {"300 K": [58, 59, null, null], "600 K": [97, 98, null, null], "900 K": [141, 142, 145, null]}}, "conductivity_over_relaxation_time_1e18_per_ohm_m_s": {"300 K": [9.0, 9.2, 12, 55], "600 K": [13, 13, 15, 54], "900 K": [17, 17, 18, 54]}, "conductivity_over_relaxation_time_by_axis_1e18_per_ohm_m_s": {"best conducting": {"300 K": [14, 15, 22, 130], "600 K": [21, 21, 27, 120], "900 K": [28, 28, 33, 120]}, "second": {"300 K": [11, 11, 15, 38], "600 K": [16, 16, 16, 38], "900 K": [21, 21, 19, 38]}, "third": {"300 K": [1.4, 1.4, 0.96, null], "600 K": [1.5, 1.5, 1.1, null], "900 K": [1.8, 1.7, 1.3, null]}}, "undoped_seebeck_coefficient_microvolt_per_K": {"300 K": -23, "600 K": -15, "900 K": -15}, "undoped_seebeck_coefficient_with_scattering_by_density_of_states_microvolt_per_K": {"300 K": -34, "600 K": -44, "900 K": -59}, "undoped_seebeck_coefficient_by_axis_microvolt_per_K": {"best conducting": {"300 K": -44, "600 K": -66, "900 K": -78}, "second": {"300 K": -6, "600 K": 39, "900 K": 56}, "third": {"300 K": 58, "600 K": 97, "900 K": 141}}, "undoped_conductivity_over_relaxation_time_1e18_per_ohm_m_s": {"300 K": 9.0, "600 K": 13, "900 K": 17}, "undoped_conductivity_over_relaxation_time_by_axis_1e18_per_ohm_m_s": {"best conducting": {"300 K": 14, "600 K": 21, "900 K": 28}, "second": {"300 K": 11, "600 K": 16, "900 K": 21}, "third": {"300 K": 1.4, "600 K": 1.5, "900 K": 1.8}}, "undoped_carriers_of_each_sign_per_cm3": {"300 K": 4.8e+19, "600 K": 8.4e+19, "900 K": 1.2e+20}, "fermi_level_above_the_conduction_band_bottom_eV": {"300 K": [0.01, 0.02, 0.06, 0.55], "600 K": [0.02, 0.02, 0.06, 0.55], "900 K": [0.03, 0.03, 0.07, 0.54]}, "conductivity_mass_in_electron_masses": {"300 K": [0.29, 0.29, 0.29, 0.52], "600 K": [0.33, 0.33, 0.34, 0.52], "900 K": [0.36, 0.37, 0.38, 0.53]}, "seebeck_mass_in_electron_masses": {"300 K": [0.93, 0.91, 0.7, 0.27], "600 K": [0.66, 0.65, 0.6, 0.29], "900 K": [0.58, 0.57, 0.55, 0.31]}, "highest_power_factor_over_relaxation_time_1e10_W_per_m_K2_s": {"300 K": 3.0, "600 K": 7.3, "900 K": 11}, "doping_at_that_power_factor_per_cm3": {"300 K": 1e+20, "600 K": 3e+20, "900 K": 4e+20}, "seebeck_coefficient_at_that_power_factor_microvolt_per_K": {"300 K": -49, "600 K": -55, "900 K": -61}, "overlap_of_these_bands_eV": 0.07}, "structure": {"cell": {"a": 17.936, "b": 4.878, "c": 7.725, "beta": 112.17}, "sites": [["Ba", "2a", 0, 0, 0], ["Ba", "4i", 0.1426, 0, 0.5911], ["Cd", "4i", 0.3321, 0, 0.0293], ["Sb", "4i", 0.2074, 0, 0.1954], ["Sb", "4i", 0.4974, 0, 0.3152]], "relaxed_in": "r²SCAN+rVV10", "starting_structure": "a measured one from the Crystallography Open Database"}, "ground_state": {"method": "r²SCAN+rVV10", "program": "dft", "energy_above_hull_meV_per_atom": 0, "magnetic_order": "none"}, "notes_on_the_results": {"notes": ["The bands are r²SCAN's, corrected by a fit to HSE06's own levels at 48 k-points. Near the edges the fit misses a point that is left out of it by about 13 meV, on average.", "The bands have an overlap of 0.07 eV. A narrow gap or an overlap can change much with the method, and these results with it. HSE06 was made self-consistent on a thin k-mesh, which can widen a narrow gap by about 0.05 eV.", "Within 0.3 eV of their bottom, the conduction bands have minima at the zone-boundary point k = (0, 0, 0.5) (one valley). Here k is in the reciprocal axes of the conventional cell. Valleys with a barrier of under 15 meV between them count as one. Where two bands cross, the interpolation can make the crossing look like a valley.", "The sums count the calculated bands' states within 1.2 eV of the band edges, with BoltzTraP2's limit on the Fermi function's argument (fd._FD_XMAX) set to 60. For the second set, our script finds the mean squared velocity at each energy in bins of 0.005 meV, on up to eight randomly shifted k-meshes.", "BoltzTraP2 interpolated the bands from 1,408 k-points that symmetry leaves distinct, and misses further points near the edges by about 1 meV. The crystal's lattice planes lie up to 8.3 Å apart, so each k-point near a band edge was put on a line of 12 across the zone, at right angles to those planes. As a check, the sums were repeated with lines of half as many, and with a Fourier series that is smoother from one line to the next, and on a coarser mesh of the interpolated bands, each time with other random shifts. That changes the given tables of Seebeck coefficients and conductivities by 5% or less, with a coefficient's size taken as at least 86 μV/K and at most 500. Any that it changes by over 5%, or doesn't give, is null, as is an axis's coefficient wherever its conductivity is. So is any mass or power factor that rests on one, or itself changes by over 10%, or whose best doping isn't settled. The values along an axis are null wherever it conducts under 2% as well as the best, since the fit's errors of a few meV can exceed the bands' own dispersion along it.", "If the real crystal has a gap, even HSE06 may leave it too narrow or closed, since the structure was relaxed without one, which can move the bonds that set it.", "The undoped crystal's own electrons and holes change the coefficient by 10 μV/K or more up to 10²⁰ per cm³ at 300 K, up to 10²⁰ at 600 K and up to 10²⁰ at 900 K, and the second set's often at heavier doping and lower temperature too. Those values hang on the overlap, and on giving electrons and holes the same relaxation time.", "The undoped values hang on the overlap, and the coefficient above all on the assumption that electrons and holes have the same relaxation time.", "The values without an axis are for grains of all orientations side by side. In so low a symmetry the axes are the conductivity's principal ones, which are found anew at each doping and temperature. It can conduct under 5% as well along the third as it does at best, so the coefficient there is of little use, and a few carriers of the other sign can set it.", "The highest power factor is sought among the dopings of 10¹⁷ to 10²¹ per cm³ that give the coefficient the carriers' own sign, and leave the Fermi level within 0.5 eV of the overlap. At 300, 600 and 900 K its coefficient is under 100 μV/K in size, so the carriers' own conduction of heat would leave a poor thermoelectric.", "The remaining notes are on the crystal's structure and ground state.", "The ground state's bands, in r²SCAN+rVV10, touch or overlap only slightly, and that functional can close a real gap."]}, "run_times": {"this_property": ["r²SCAN single point, 2 runs (9 atoms): 10 s (36 k-points) and 21 s (135 k-points) on 4 vCPUs (AMD EPYC).", "r²SCAN single point (9 atoms, 300 k-points): 14 s on 16 vCPUs (AMD EPYC).", "r²SCAN single point with band energies, 3 runs (9 atoms, 160 k-points): from 13 s (bands at 55 k-points) to 26 s (bands at 241 k-points) on 16 vCPUs (AMD EPYC), summing to 53 s.", "r²SCAN+SOC single point with band energies, 13 runs (9 atoms, 200 k-points): from 30 s (bands at 6 k-points) to 69 s (bands at 86 k-points) on 16 vCPUs (AMD EPYC), summing to 11 min.", "Gaussian-process model of a hybrid's correction to the bands, 4 runs: 2 to 3 s each on 4 vCPUs, summing to 10 s.", "HSE06+SOC single point with band energies, 3 runs (9 atoms, 15 k-points, light settings): from 95 s (bands at 12 k-points) to 2.3 min (bands at 18 k-points) on 16 vCPUs (AMD EPYC), summing to 5.8 min.", "r²SCAN+SOC single point with band energies, 7 runs (9 atoms, 200 k-points): from 53 s to 3.4 min (both of those: bands at 105 k-points) on 16 vCPUs (Intel Xeon), summing to 13 min.", "BoltzTraP2, band interpolation and Boltzmann transport, 4 runs (9 atoms, 6 bands): from 27 s to 62 s (both of those: 1,408 irreducible k-points) on 4 vCPUs (AMD EPYC), summing to 3.3 min.", "BoltzTraP2, band interpolation and search for valleys (9 atoms, 6 bands, 684 irreducible k-points): 22 s on 4 vCPUs (AMD EPYC).", "Together these used 8.5 vCPU-hours."]}}